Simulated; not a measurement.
{"material": "amorphous InGaZnO₄", "defect": "S in place of O", "method": "These results are calculated by density functional theory, in the hybrid HSE06 unless a key names another functional. The film is modelled by 6 periodic cells, with no surface, which were chosen from 8 for a low energy and a wide gap. First the learned potential PET-MAD-S 1.6 quenched them from the melt at about 60 K/ps, with springs to keep hot anions from pairing. r²SCAN then aged each by keeping whichever of over 100 local disturbances lowered it, and r²SCAN+rVV10 relaxed it to zero stress. Plain r²SCAN then relaxed its atoms once more. Each site is a random O atom of a cell. The film only relaxes about the defect, and isn't melted or annealed with it, so an impurity that was there during growth may be bonded otherwise. Our plane-wave PAW DFT code relaxed each charge at fixed volume and spin, first in r²SCAN (500 eV) from distorted starts and from the neighbouring charges' structures, and then in HSE06 (450 eV) from the best of those, at the k-point (¼, ¼, ¼), with Γ too for the band edges. Spin–orbit coupling and zero-point motion are left out. Charged cells have Kumagai and Oba's correction, and vertical levels that of Gake et al., both in our own code, with the film's dielectric constants from perturbation theory in r²SCAN, at Γ in one to three of its cells.", "known_error": "In our tests, mostly on vacancies, H and main-group guests in oxides and nitrides, a site's thermodynamic level in HSE06 moved by 0.05 eV in VASP at the same structures (root mean square), by 0.2 in a cell four times as large, and by 0.2 with 60% more starts, which moved a mean of six sites by 0.1. Most hardly moved, and a few by 1 eV or more. Those starts moved HSE06's vertical levels by 0.4 eV, and formation energies in both HSE06 and r²SCAN by 0.2, apart from two sites in Si₃N₄. Where we compared them, HSE06's gaps of such cells lay from about 1.5 eV under measured ones (SiO₂ and AlN) to about 1 over (Nb₂O₅), so whether a level near an edge is in a real film's gap isn't settled.", "check_against_measurements": "In HSE06, eleven vertical levels in amorphous oxides were 0.9 eV from measured absorption, photoemission and detrapping energies (root mean square), which misses our bar of 0.6, though an absorption also has the attraction that these leave out. The error in a change was 1.2 eV, against 2.1 for predicting none. HSE06's thermodynamic levels in two silicate glasses failed against redox potentials in melts: under 80% of pairs were in order, and changes were worse than predicting none. A melt compensates each charge and these cells don't, and the errors follow the defect's charge, by about 1 eV for each unit.", "definitions": "A level is the Fermi level at which two relaxed charges are equal in energy, whatever barrier lies between them. A vertical level keeps the atoms of its first charge, and has no attraction between electron and hole. Each method's edges are its own highest filled and lowest empty levels of the same cell with nothing added. They can be tail states, and they and the film's own traps can lie on the miscoordinated atoms that a fast quench leaves. U is the level at which a charge gains an electron less that at which it loses one. It is given only at sites where every carrier is on or beside the defect, so its mean needn't be the difference of the mean levels. A carrier counts as spread if under about half of it lies in a sphere of 15 atoms' volume. So small a cell can't hold a shallow, hydrogen-like state. A state with no unpaired electron is spin-restricted. Each method has its own state of each charge, which is the lowest that it found, except that one with a spread carrier has to be 0.7 eV lower to count, and one with a carrier trapped elsewhere 0.5 eV. Charges that weren't tried can be lower, as the film itself can trap further carriers. A bond is any contact within 0.45 Å of the covalent radii's sum that no third atom bridges at over 80°. Formation energies have the Fermi level at the method's own valence edge, and exchange atoms with orthorhombic S₈ and O₂ molecules. They leave out what the glass itself gained, where undoing the defect shows a gain. An atom's spin or share is that in its Voronoi cell.", "charges_tried": ["+2", "+1", "0", "−1"], "site": "3 of 6", "place_angstrom": [7.15, 2.77, 0.35], "bonds_of_the_O_that_was_there_in_r2scan": "Ga at 1.85, Ga at 1.90, Zn at 1.99, Zn at 2.23 Å", "the_host_cells_atoms_by_number_of_bonds_in_r2scan": {"Ga": {"4": 9, "5": 6}, "In": {"5": 5, "6": 10}, "O": {"3": 24, "4": 36}, "Zn": {"4": 10, "5": 5}}, "structure_before_relaxing_made_from_the_r2scan_host": {"lattice_angstrom": [[11.193, -0.262, -0.136], [-0.263, 10.803, -0.078], [-0.131, -0.079, 10.673]], "positions_angstrom": {"Ga1": [0.13, 7.38, 0.63], "Ga2": [2.57, 9.74, 6.59], "Ga3": [3.86, 1.04, 4.49], "Ga4": [5.54, 6.13, 0.78], "Ga5": [6.96, 1.76, 7.5], "Ga6": [9.32, 9.32, 11.38], "Ga7": [7.17, 3.53, 2.09], "Ga8": [4.3, 9.15, 3.38], "Ga9": [9.48, 0.46, 6.67], "Ga10": [1.56, 3.1, 3.45], "Ga11": [9.74, 8.74, 3.86], "Ga12": [3.21, 8.13, 0.65], "Ga13": [6.94, 7.1, 3.56], "Ga14": [5.36, 2.3, 10.32], "Ga15": [8.97, 8.47, 6.85], "In16": [2.09, 1.77, 6.79], "In17": [7.76, 2.2, 4.61], "In18": [4.68, 3.79, 7.03], "In19": [1.55, 6.71, 3.29], "In20": [4.29, 6.9, 5.77], "In21": [10.52, 3.91, 1.05], "In22": [4.56, 4.21, 3.6], "In23": [0.8, 10.43, 9.0], "In24": [10.08, 5.67, 8.34], "In25": [3.47, 1.12, 1.37], "In26": [7.38, 5.16, 6.05], "In27": [1.71, 4.87, 6.41], "In28": [4.36, 10.01, 8.98], "In29": [6.05, 9.75, 5.97], "In30": [10.47, 2.58, 8.89], "O31": [6.67, 5.79, 10.16], "O32": [5.87, 8.57, 9.52], "O33": [6.16, 5.68, 4.44], "O34": [0.9, 1.2, 2.87], "O35": [2.98, 0.22, 8.07], "O36": [9.38, 7.53, 10.98], "O37": [10.04, 7.03, 6.79], "O38": [8.85, 4.21, 4.88], "O39": [2.71, 8.86, 9.72], "O40": [5.22, -0.16, 4.45], "O41": [5.42, 5.82, 7.2], "O42": [2.51, 4.77, 2.8], "O43": [8.6, 4.72, 1.95], "O44": [3.66, 4.84, 5.39], "O45": [9.15, 9.92, 8.02], "O46": [8.77, 7.16, 3.83], "O47": [5.62, 4.69, 1.85], "O48": [3.22, 7.77, 4.12], "O49": [0.42, 6.83, 9.6], "O50": [-0.2, 3.56, 3.12], "O51": [3.35, 2.34, 3.22], "O52": [8.77, 1.85, 7.92], "O53": [-0.13, 6.12, 1.99], "O54": [9.45, 4.27, 9.84], "O55": [0.45, 5.91, 4.91], "O56": [8.03, 5.49, 7.95], "O57": [7.86, 10.2, 0.2], "O58": [9.86, 1.55, 5.19], "O59": [4.2, 8.91, 6.79], "O60": [9.37, 9.59, 5.44], "O61": [5.9, 2.95, 8.68], "O62": [3.92, 3.08, 0.32], "O63": [11.04, 4.04, 7.35], "O64": [5.83, 8.32, 4.36], "O65": [7.58, 0.6, 5.98], "O66": [0.3, 1.29, 7.91], "O67": [6.65, 3.17, 6.26], "O68": [9.58, 9.92, 2.47], "O69": [3.78, 6.37, 0.36], "O70": [10.19, 1.86, 0.18], "O71": [6.25, 0.13, 8.1], "O72": [2.97, 10.47, 2.74], "O73": [1.63, 8.0, 1.54], "O74": [8.46, 1.89, 2.61], "O75": [1.28, 3.08, 5.32], "O76": [-0.26, 9.97, 10.75], "O77": [1.03, 9.05, 7.35], "O78": [1.89, 1.07, 10.51], "O79": [2.33, 6.77, 6.89], "O80": [4.07, 2.02, 6.03], "O81": [2.71, 3.54, 7.93], "O82": [0.37, 8.59, 4.12], "O83": [4.63, 8.82, 1.57], "O84": [7.16, 8.22, 7.02], "O85": [6.14, 2.79, 3.45], "O86": [6.78, 7.31, 1.72], "O87": [5.08, 0.62, 0.07], "O88": [1.14, 3.99, 0.0], "O89": [2.34, 0.1, 5.33], "Zn90": [9.83, 5.36, 3.58], "Zn91": [2.28, 2.82, 9.67], "Zn92": [7.39, 9.79, 8.87], "Zn93": [10.49, 3.36, 5.53], "Zn94": [0.44, 1.03, 1.0], "Zn95": [2.74, 4.76, 0.84], "Zn96": [8.29, 6.26, 0.84], "Zn97": [6.44, 6.92, 8.48], "Zn98": [6.34, 9.05, 0.74], "Zn99": [7.48, 4.16, 9.4], "Zn100": [1.2, 10.24, 3.52], "Zn101": [8.39, 1.27, 0.77], "Zn102": [10.22, 1.29, 3.25], "Zn103": [0.48, 7.66, 5.94], "Zn104": [1.86, 7.53, 8.55], "S105": [7.15, 2.77, 0.35]}}, "gap_in_hse06_ev": 2.7, "gap_in_r2scan_ev": 1.5, "levels": [{"charges": "+2/+1", "above_valence_edge_in_hse06_ev": 2.79, "below_conduction_edge_in_hse06_ev": -0.09, "above_valence_edge_in_r2scan_ev": 1.49, "notes_on_hse06": ["Here it lies above the conduction edge, so charge +1 is at best metastable.", "Here a carrier lies mainly on the film's atoms beyond the defect's first neighbours at charge +1, in a trap that the film has anyway or that the defect made."]}, {"charges": "+1/0", "above_valence_edge_in_hse06_ev": 0.71, "below_conduction_edge_in_hse06_ev": 1.99, "above_valence_edge_in_r2scan_ev": 0.16, "notes_on_hse06": ["Here a carrier lies mainly on the film's atoms beyond the defect's first neighbours at charge +1, in a trap that the film has anyway or that the defect made."]}, {"charges": "0/−1", "above_valence_edge_in_hse06_ev": null, "below_conduction_edge_in_hse06_ev": null, "notes_on_hse06": ["Here there is no value, as a carrier is spread over the cell at charge −1."]}, {"charges": "+2/0", "above_valence_edge_in_hse06_ev": 1.75, "below_conduction_edge_in_hse06_ev": 0.95, "above_valence_edge_in_r2scan_ev": 0.82}], "states_in_hse06": [{"charge": "+2", "unpaired_electrons": 0, "carriers": "on or beside the defect", "lowest_of_the_charges_tried_at_fermi_levels": "below 1.75 eV", "formation_energy_in_r2scan_ev": 1.62, "correction_included_in_hse06_ev": 0.49, "bonds_of_the_added_S": "O at 1.62, Ga at 2.31, Zn at 2.52, In at 2.83 Å", "new_bonds_between_anions": ["O74–S105 at 1.62 Å"], "unpaired_electrons_tried_in_either_method": [0, 2], "starts": {"HSE06": 2, "r²SCAN": 14}, "largest_force_ev_per_angstrom": 0.013, "relaxed_positions_of_atoms_that_moved_over_0.15_angstrom": {"Ga1": [0.03, 7.31, 0.53], "Ga4": [5.04, 6.37, 0.77], "Ga5": [7.08, 1.73, 7.73], "Ga7": [6.96, 4.59, 2.93], "Ga8": [4.32, 8.93, 3.3], "Ga9": [9.71, 0.47, 6.8], "Ga10": [1.34, 2.93, 3.39], "Ga11": [9.91, 8.9, 3.91], "Ga12": [2.95, 8.34, 0.8], "Ga13": [7.12, 7.5, 3.65], "Ga14": [5.74, 1.91, 10.79], "In17": [7.67, 2.25, 4.79], "In18": [4.69, 3.83, 6.79], "In21": [10.06, 3.87, 1.18], "In22": [4.17, 4.06, 3.35], "In25": [3.51, 0.96, 1.34], "In26": [7.41, 5.28, 6.19], "In30": [10.79, 2.74, 8.89], "O31": [6.4, 5.93, 10.39], "O33": [6.7, 5.83, 4.32], "O40": [5.2, -0.26, 4.21], "O42": [2.22, 4.5, 2.69], "O43": [8.56, 5.18, 2.19], "O44": [3.66, 4.87, 5.23], "O46": [8.9, 7.4, 4.12], "O47": [5.38, 5.17, 2.09], "O48": [3.16, 7.62, 4.02], "O50": [-0.49, 3.29, 3.12], "O51": [3.39, 2.09, 3.17], "O52": [8.91, 1.69, 8.22], "O53": [0.15, 5.79, 1.6], "O56": [7.94, 5.73, 8.11], "O57": [7.97, 10.24, -0.02], "O60": [9.53, 9.73, 5.49], "O61": [6.58, 2.68, 9.36], "O62": [4.27, 2.78, 0.44], "O64": [5.69, 8.23, 4.52], "O65": [7.48, 0.68, 6.1], "O67": [6.71, 3.26, 6.68], "O69": [3.28, 6.43, 0.25], "O70": [10.41, 1.99, 0.13], "O72": [2.99, 9.95, 2.24], "O73": [1.33, 8.04, 1.6], "O74": [8.06, 1.42, 2.78], "O81": [2.87, 3.52, 7.82], "O83": [4.69, 8.17, 1.54], "O85": [6.1, 3.21, 3.8], "O86": [7.24, 8.09, 1.94], "O87": [5.29, 0.21, 0.31], "O88": [1.29, 3.88, -0.53], "O89": [2.46, 0.06, 5.21], "Zn90": [9.68, 5.6, 3.93], "Zn91": [2.75, 2.85, 9.73], "Zn92": [7.37, 9.61, 8.75], "Zn95": [1.94, 5.09, 0.73], "Zn96": [8.01, 6.62, 0.91], "Zn97": [6.3, 6.97, 8.5], "Zn98": [6.27, 9.32, 0.72], "Zn99": [7.43, 4.42, 9.5], "Zn100": [1.37, 10.13, 3.39], "Zn101": [8.77, 1.22, -0.48], "Zn102": [10.11, 1.08, 3.29], "S105": [7.7, 2.34, 1.5]}}, {"charge": "+1", "unpaired_electrons": 1, "carriers": "some trapped elsewhere in the film", "formation_energy_in_r2scan_ev": 3.11, "correction_included_in_hse06_ev": 0.18, "bonds_of_the_added_S": "Ga at 2.19, Zn at 2.20, Zn at 2.38, Ga at 2.49 Å", "atoms_with_most_spin": [{"atom": "O74", "spin": 0.81, "from_the_added_atom_angstrom": 3.0, "bonds": "Zn at 2.01, Zn at 2.02, In at 2.23 Å"}], "other_minima": [{"uncorrected_energy_over_this_in_hse06_ev": 0.32, "unpaired_electrons": 1, "carriers": "some spread over the cell"}], "unpaired_electrons_tried_in_either_method": [1], "starts": {"HSE06": 2, "r²SCAN": 16}, "largest_force_ev_per_angstrom": 0.026, "relaxed_positions_of_atoms_that_moved_over_0.15_angstrom": {"Ga4": [5.45, 6.31, 0.82], "Ga7": [7.01, 4.33, 2.7], "In22": [4.34, 4.08, 3.59], "O33": [6.59, 5.55, 4.22], "O42": [2.38, 4.67, 2.77], "O43": [8.63, 4.94, 2.11], "O47": [5.37, 4.96, 2.02], "O50": [-0.31, 3.39, 3.05], "O64": [5.77, 8.18, 4.49], "O74": [8.36, 1.22, 2.75], "O83": [4.63, 8.66, 1.59], "O85": [6.18, 2.93, 3.55], "Zn101": [8.47, 1.14, 0.74], "Zn102": [10.29, 1.17, 3.33], "S105": [7.24, 2.96, 0.64]}}, {"charge": "0", "unpaired_electrons": 0, "lowest_of_the_charges_tried_at_fermi_levels": "above 1.75 eV", "formation_energy_in_r2scan_ev": 3.27, "bonds_of_the_added_S": "Ga at 2.19, Ga at 2.25, Zn at 2.27, Zn at 2.28 Å", "other_minima": [{"uncorrected_energy_over_this_in_hse06_ev": 0.07, "unpaired_electrons": 0}], "unpaired_electrons_tried_in_either_method": [0], "starts": {"HSE06": 2, "r²SCAN": 10}, "largest_force_ev_per_angstrom": 0.012, "relaxed_positions_of_atoms_that_moved_over_0.15_angstrom": {"Ga6": [9.39, 9.17, 11.32], "Ga14": [5.12, 2.21, 10.16], "O36": [9.46, 7.41, 10.87], "O61": [5.6, 2.79, 8.51], "O66": [0.38, 1.37, 8.02], "O68": [9.62, 9.79, 2.39], "O74": [8.53, 1.76, 2.75], "O87": [4.94, 0.56, 0.03], "Zn99": [7.58, 4.3, 9.34], "Zn101": [8.59, 1.02, 1.01], "Zn102": [10.31, 1.37, 3.37], "S105": [7.31, 2.67, 0.13]}}, {"charge": "−1", "unpaired_electrons": 1, "carriers": "some spread over the cell", "bonds_of_the_added_S": "Ga at 2.19, Ga at 2.25, Zn at 2.26, Zn at 2.29 Å", "atoms_with_most_spin": [{"atom": "In30", "spin": 0.03, "from_the_added_atom_angstrom": 3.7, "bonds": "O at 2.07, O at 2.16, O at 2.18, O at 2.20, O at 2.23, Zn at 3.04 Å"}], "unpaired_electrons_tried_in_either_method": [1], "starts": {"HSE06": 3, "r²SCAN": 12}, "largest_force_ev_per_angstrom": 0.023, "relaxed_positions_of_atoms_that_moved_over_0.15_angstrom": {"Ga6": [9.38, 9.17, 11.33], "Ga14": [5.11, 2.21, 10.17], "O36": [9.45, 7.41, 10.88], "O61": [5.62, 2.8, 8.53], "O64": [5.92, 8.43, 4.26], "O74": [8.51, 1.81, 2.75], "O87": [4.91, 0.56, 0.02], "Zn99": [7.55, 4.27, 9.32], "Zn101": [8.59, 1.02, 1.02], "Zn102": [10.31, 1.4, 3.37], "S105": [7.3, 2.66, 0.14]}}]}